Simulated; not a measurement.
{"formula": "NaTl2AsF6", "space_group": "Fm-3m", "property": "Bader charges", "method": {"name": "r²SCAN, with Bader's analysis of the density", "program": "our DFT code", "known_error": "In our tests on over 100 crystals, our DFT code's and VASP's mean charges of an element differed by 0.01 e in the median, and by about 0.3 e at most, in perchlorates, where our DFT code's match a calculation with all the electrons."}, "notes": ["A Bader charge is not an oxidation state: in a salt it's usually smaller, and in an alloy it also counts how the atoms share the space.", "Our own script averages the atoms' charges, and gives any maximum of the density on a bond between two like atoms of a non-metal or metalloid to those atoms.", "The values leave out spin–orbit coupling.", "The remaining notes are on the crystal's structure and ground state.", "Without spin–orbit coupling, the gap in r²SCAN of a halide of Tl or Pb is typically about 10% too narrow.", "With spin–orbit coupling a gap in r²SCAN is usually too narrow, so it needn't be nearer the real one than the gap without."], "values": {"mean_charges_e": {"Na": 0.9, "Tl": 0.88, "As": 2.02, "F": -0.78}, "mean_basin_volumes_Å3": {"Na": 7.7, "Tl": 27.5, "As": 10.5, "F": 14.6}}, "structure": {"cell": {"a": 8.632}, "sites": [["Na", "4a", 0, 0, 0], ["Tl", "8c", 0.25, 0.25, 0.25], ["As", "4b", 0.5, 0.5, 0.5], ["F", "24e", 0.2617, 0, 0]], "relaxed_in": "r²SCAN", "starting_structure": "a calculated one from the Open Quantum Materials Database"}, "ground_state": {"method": "r²SCAN", "program": "our DFT code", "energy_above_hull_meV_per_atom": 53, "magnetic_order": "none"}, "notes_on_the_results": {"notes": ["The remaining notes are on the crystal's structure and ground state.", "The crystal's relaxation began in space group R-3 with 10 atoms in the primitive cell, and ended within 0.03 Å of the higher symmetry of space group Fm-3m."]}, "run_times": {"this_property": ["Our DFT code, r²SCAN single point with Bader charges (10 atoms, 6×6×6 k-mesh): 7 s on 4 vCPUs (AMD EPYC)."]}}